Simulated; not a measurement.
{"formula": "PtZn8", "space_group": "I4/mmm", "property": "electric field gradients and quadrupole couplings", "method": {"name": "r²SCAN", "program": "dft", "known_error": "These runs use's own PAW data, which differ from the ground state's."}, "notes": ["The gradients are for atoms at rest. Vzz is the tensor's principal value of largest size. A coupling is the size of eQVzz/h, for the isotope's tabulated quadrupole moment Q (Stone, IAEA, INDC(NDS)-0833, 2021). A site's number counts its element's sites in the structure's order.", "Spin–orbit coupling is left out, which can move the gradients at and beside Pt. In our tests it moved some heavy elements' by next to nothing, and Bi's in Bi₂Se₃ by over half.", "We haven't compared a gradient at Pt with measurement, so the known error doesn't cover it."], "caution": "Some of these results are doubtful; see the notes after them.", "structure": {"cell": {"a": 8.165, "c": 3.776}, "sites": [["Pt", "2a", 0, 0, 0], ["Zn", "8h", 0.3331, 0.3331, 0], ["Zn", "8i", 0.3338, 0, 0]], "relaxed_in": "r²SCAN", "starting_structure": "a calculated one from the Alexandria database"}, "values": {"sites": {"Pt": {"Vzz_1e21_V_per_m2": 4.15, "asymmetry": 0.0, "Vzz_axis": "along c"}, "Zn1": {"Vzz_1e21_V_per_m2": 1.73, "asymmetry": 0.05, "isotope": "67Zn", "quadrupole_coupling_size_MHz": 5.09, "highest_NQR_line_MHz": 1.53}, "Zn2": {"Vzz_1e21_V_per_m2": 1.23, "asymmetry": 0.96, "isotope": "67Zn", "quadrupole_coupling_size_MHz": 3.62, "highest_NQR_line_MHz": 0.964}}}, "ground_state": {"method": "r²SCAN", "program": "dft", "energy_above_hull_meV_per_atom": 62, "magnetic_order": "none"}, "notes_on_the_results": {"notes": ["At Pt, a coarser mesh of k-points changes the gradient by 7%.", "By Löwdin's projections in the DFT code, Pt's d orbitals hold 9.38 electrons, and dxy + dx²−y² − (dxz + dyz)/2 − dz² is 0.00, with z along the axis of Vzz. These counts move charge from anions to cations, so they compare only between sites with like neighbours, and to about 0.03 electron. A positive imbalance makes Vzz more positive, but uneven p orbitals, which aren't counted, often outweigh it.", "The gradient at Pt is what is left of large parts that cancel.", "At Zn1 and Zn2, a coarser mesh of k-points may change the gradient by up to a quarter, or by 0.04 × 10²¹ V/m² where it is small.", "Where the asymmetry is near 1, Vzz's sign and axis say little."]}, "run_times": {"this_property": ["r²SCAN single point with electric field gradients (9 atoms, 3,000 k-points): 56 s on 4 vCPUs (Intel Xeon).", "r²SCAN single point with electric field gradients on a coarser k-mesh as a check (9 atoms, 1,536 k-points): 17 s on 4 vCPUs (Intel Xeon).", "r²SCAN single point (9 atoms, 648 k-points): 27 s on 4 vCPUs (AMD EPYC).", "Together these used 6.7 vCPU-minutes."]}}